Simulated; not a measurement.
{"formula": "KIr(HF2)F4", "space_group": "P1", "property": "electric field gradients and quadrupole couplings", "method": {"name": "r²SCAN", "program": "dft", "known_error": "These runs use the DFT code's usual PAW data, as the ground state did."}, "notes": ["The gradients are for atoms at rest. Vzz is the tensor's principal value of largest size. A coupling is the size of eQVzz/h, for the isotope's tabulated quadrupole moment Q (Stone, IAEA, INDC(NDS)-0833, 2021). A site's number counts its element's sites in the structure's order.", "Spin–orbit coupling is left out, which can move the gradients at and beside Ir. In our tests it moved some heavy elements' by next to nothing, and Bi's in Bi₂Se₃ by over half.", "The gradients are those of the magnetic state, whose order, uneven filling of the orbitals or slight distortion can give a site a gradient or an asymmetry that the structure's symmetry forbids. Where it makes a site's atoms differ, the largest is given. An NQR line leaves out the hyperfine field of that order, which would split it.", "Our tests had no ²H.", "The gradient at Ir depends on how its open d shell is filled, which spin–orbit coupling, left out here, can change. In our tests on four salts of Fe with nearly degenerate d orbitals, the splittings were mostly 1.6 to 3 times too large.", "The remaining notes are on the crystal's structure and ground state.", "The magnetic orders were compared without spin–orbit coupling, which is strong on Ir, and can change which is lowest.", "r²SCAN can choose the wrong magnetic order, or give one to a crystal that really has none."], "caution": "Some of these results are doubtful; see the notes after them.", "structure": {"cell": {"a": 5.006, "b": 5.476, "c": 5.393, "alpha": 91.67, "beta": 95.72, "gamma": 118.59}, "sites": [["K", "1a", 0, 0, 0], ["Ir", "1a", 0.8174, 0.3827, 0.5447], ["H", "1a", 0.3195, 0.8748, 0.5397], ["F", "1a", 0.1442, 0.711, 0.3981], ["F", "1a", 0.4952, 0.0538, 0.6903], ["F", "1a", 0.5778, 0.2533, 0.2212], ["F", "1a", 0.6341, 0.6053, 0.627], ["F", "1a", 1.0064, 0.1591, 0.4742], ["F", "1a", 1.062, 0.5101, 0.8673]], "relaxed_in": "r²SCAN", "starting_structure": "a calculated one from the Alexandria database"}, "values": {"sites": {"K": {"Vzz_1e21_V_per_m2": -1.79, "asymmetry": 0.54, "isotope": "39K", "quadrupole_coupling_size_MHz": 2.61, "highest_NQR_line_MHz": 1.36}, "Ir": {"Vzz_1e21_V_per_m2": -15.7, "asymmetry": 0.4, "Vzz_axis": "towards a neighbouring F", "isotope": "191Ir", "quadrupole_coupling_size_MHz": 310, "highest_NQR_line_MHz": 159}, "H": {"Vzz_1e21_V_per_m2": 0.76, "asymmetry": 0.4, "isotope": "2H", "quadrupole_coupling_size_MHz": 0.052, "highest_NQR_line_MHz": 0.045}, "F1": {"Vzz_1e21_V_per_m2": 15.3, "asymmetry": 0.95}, "F2": {"Vzz_1e21_V_per_m2": 15.1, "asymmetry": 0.84}, "F3": {"Vzz_1e21_V_per_m2": 16.7, "asymmetry": 0.43}, "F4": {"Vzz_1e21_V_per_m2": 17.2, "asymmetry": 0.53}, "F5": {"Vzz_1e21_V_per_m2": 16.6, "asymmetry": 0.51}, "F6": {"Vzz_1e21_V_per_m2": 16.7, "asymmetry": 0.42}}}, "ground_state": {"method": "r²SCAN", "program": "dft", "energy_above_hull_meV_per_atom": 27, "magnetic_order": "ferromagnetic", "kind_of_order_is_decided_in_this_method": false}, "notes_on_the_results": {"notes": ["By Löwdin's projections in the DFT code, Ir's d orbitals hold 6.73 electrons, and dxy + dx²−y² − (dxz + dyz)/2 − dz² is −0.55, with z along the axis of Vzz. These counts move charge from anions to cations, so they compare only between sites with like neighbours, and to about 0.03 electron. A positive imbalance makes Vzz more positive, but uneven p orbitals, which aren't counted, often outweigh it.", "The gradient at Ir is less sure than the known error says.", "Where the asymmetry is near 1, Vzz's sign and axis say little.", "The remaining notes are on the crystal's structure and ground state.", "The crystal's relaxation moved far from the starting structure.", "The magnetic order is undecided, since the lowest states are too close to rank with confidence.", "The gap depends on the order: in r²SCAN and on the same k-points, another state, with opposed spins and no net moment, has a gap that is 0.08 eV wider.", "Without a U, the gap in r²SCAN of a compound with moments on an open d shell can be several times too narrow.", "We don't give the band gap with spin–orbit coupling, which is in doubt."]}, "run_times": {"this_property": ["r²SCAN single point with electric field gradients (9 atoms, 384 k-points, spin-polarised): 84 s on 4 vCPUs (Intel Xeon).", "r²SCAN single point (9 atoms, 384 k-points, spin-polarised): 54 s on 16 vCPUs (Intel Xeon).", "Together these used 20 vCPU-minutes."]}}